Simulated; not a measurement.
{"formula": "BaMn2O(PO4)2", "space_group": "C2", "property": "band gap and magnetic moments under pressure", "method": {"name": "r²SCAN+U (U = 1.7 eV on Mn), from cells of slightly less and more volume with the shape and atoms relaxed, at 0 K", "program": "dft", "known_error": "In our tests of r²SCAN on nine mostly stiff crystals without moments, the gap's dE/d ln V was on average 1.0 eV from the measured one and its dE/dP 7 meV per GPa, though a soft crystal's error per GPa can be many times that, and those tests say nothing of a magnet's slopes."}, "notes": ["The remaining notes are on the crystal's structure and ground state.", "In our tests on oxides, the gap in r²SCAN with a U missed measured ones by 0.5 eV on average, and was about as often too wide as too narrow.", "r²SCAN+U can choose the wrong magnetic order, or give one to a crystal that really has none."], "caution": "Some of these results are doubtful; see the notes after them.", "structure": {"cell": {"a": 8.942, "b": 4.941, "c": 8.478, "beta": 94.84}, "sites": [["Ba", "2a", 0, 0, 0], ["Mn", "4c", 0.1456, 0.4986, 0.6187], ["P", "4c", 0.1659, 0.4821, 0.2549], ["O", "2b", 0, 0.6779, 0.5], ["O", "4c", 0.0061, 0.4435, 0.7853], ["O", "4c", 0.2126, 0.3465, 0.4185], ["O", "4c", 0.2009, 0.787, 0.2568], ["O", "4c", 0.2527, 0.8309, 0.8671]], "relaxed_in": "r²SCAN+U (U = 1.7 eV on Mn)", "starting_structure": "a calculated one from the Materials Project"}, "values": {"gap_slope_with_pressure_meV_per_GPa": null, "gap_slope_with_log_volume_eV": null, "least_direct_gap_slope_with_log_volume_eV": -1.96, "log_moment_slope_with_log_volume": 0.09, "hydrostatic_bulk_modulus_GPa": 56.4}, "ground_state": {"method": "r²SCAN+U", "program": "dft", "energy_above_hull_meV_per_atom": 30, "band_gap_eV": 1.77, "magnetic_order": "ferromagnetic", "kind_of_order_is_decided_in_this_method": false}, "notes_on_the_results": {"notes": ["With 2% less and more volume (steps of 0.02 in ln V), and the shape and atoms relaxed, in the same magnetic order, the pressure changes by +1.14 and −1.12 GPa, which is a bulk modulus of 56.4 GPa. Each 1% of volume changes a by −0.06%, b by 0.24% and c by 0.80%, and the angles too.", "The r²SCAN+U gap changes by +20 meV when squeezed and by −31 meV when stretched. Those make no single slope. The squeezed side alone gives a dE/d ln V of −0.98 eV and the stretched side −1.54, and neither counts as a result.", "The least direct gap changes by +39 meV when squeezed and by −39 meV when stretched, so its dE/d ln V is −1.96 eV and its dE/dP is 34.7 meV per GPa.", "The integral of the spin density's size, which is 0.61 μB per atom, changes by −0.16% when squeezed and by +0.19% when stretched, so d ln m/d ln V is 0.09. The net moment doesn't change.", "The remaining notes are on the crystal's structure and ground state.", "The magnetic order is undecided, since the lowest states are too close to rank with confidence."]}, "run_times": {"this_property": ["r²SCAN+U relaxation in a fixed cell, 9 runs (14 atoms, 240 k-points, spin-polarised): from 29 s (1 step) to 62 s (6 steps) on 16 vCPUs (AMD EPYC), summing to 6.9 min.", "r²SCAN+U single point with band energies, 3 runs (14 atoms, 240 k-points, spin-polarised): from 23 s (bands at 47 k-points) to 27 s (bands at 57 k-points) on 16 vCPUs (AMD EPYC), summing to 77 s.", "Together these used 2.2 vCPU-hours."]}}